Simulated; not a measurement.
{"material": "amorphous SiO₂/largely crystalline HfO₂ with an oxide layer of 50% Ge and 50% Y", "family": "dipole layers between amorphous silica and largely crystalline hafnia", "design": {"dopant": "Y", "codopant": "Ge", "share": 50}, "added_cations_1e14_per_cm2": {"Ge": 3.63, "Y": 3.63}, "method": "Learned potentials made this structure. NEP89 quenched the two films, and PET-MAD relaxed them, and then, with every mass set to 25 u, melted the middle of the stack at 5000 K, held it at 3200 K for 4.5 ps, cooled it to 1400 K in 9 ps and then to 100 K, and relaxed it. r²SCAN at 500 eV (PAW, Γ point, dipole correction) then relaxed it for up to 12 steps, towards 0.12 eV/Å. Atoms tagged 0 stayed where the potentials put them, and those tagged 2 moved as one body. The undoped stacks' and crystalline oxides' values were calculated beforehand in the DFT code, with the same PAW files. A threshold shift is the vacuum step of a blank, which is the same stack with a layer of HfO₂, less this stack's.", "check_against_measurements": "This method missed its check: for six elements, differences between mean shifts were 0.32 V off, where 0.25 was allowed and predicting no change gives 0.44. That supports a large change's direction, and not its size. The other quantities are unchecked. No measured shift was compared for Ge. Measured with Y alone, in other stacks: −0.14 V for 0.1 nm of its oxide, and −0.22 V for 0.7 nm (Zheng et al., IEEE Transactions on Electron Devices, 2022).", "limits": "There is no silicon channel, gate metal or fixed charge, and the layer was put at the interface by hand. The potentials have no explicit long-range electrostatics. PET-MAD's energies favour large dipoles more than r²SCAN's do, so it probably exaggerates differences between layers. The slab's free faces can set its gap. The melt's height is fixed by an assumed volume for each oxide, which the added thickness mostly repeats.", "note": "This is one small glass. Its step scatters from glass to glass by 0.6 to 1.2 V, depending on the layer, so only the mean of many is a prediction. A state's shares are as the DFT code divides it among the atoms, and another division would give other shares.", "zero_of_the_shifts": "The blank only adds HfO₂ to HfO₂, which should shift nothing, yet its vacuum step lies 0.26 ± 0.05 V from that of the stack with no layer, for an unknown cause. So the zero of these shifts is unsure by about that much, and those from the blank were mostly more negative than the measured ones. This layer's mean shift is negative from the blank and positive from the stack with no layer, so the calculation doesn't show which way it moves a threshold.", "threshold_shift_of_all_cells_V": {"mean": -0.162, "standard_error": 0.073, "cells": 127, "mean_from_the_stack_with_no_layer": 0.098}, "r2SCAN": {"vacuum_step_hafnia_less_silica_eV": -1.342, "slab_gap_eV": 4.2, "highest_filled_state_shares": {"O": 0.95, "Si": 0.04, "Hf": 0.0, "Y": 0.0, "Ge": 0.0}, "lowest_empty_state_shares": {"O": 0.58, "Si": 0.04, "Hf": 0.17, "Y": 0.02, "Ge": 0.19}, "threshold_shift_V": -0.284, "largest_force_left_eV_per_angstrom": 0.603, "dopants": {"Ge": {"effective_coordination_number": 3.96, "oxygen_bond_angstrom": 1.751, "share_of_its_oxygens_on_Si": 0.2, "share_of_its_oxygens_on_Hf": 0.67}, "Y": {"effective_coordination_number": 5.61, "oxygen_bond_angstrom": 2.288, "share_of_its_oxygens_on_Si": 0.45, "share_of_its_oxygens_on_Hf": 0.55}}, "Si_O_Si_bridges": 44, "oxygens_on_one_Si": 9, "O_O_bonds": 0}, "structure_from_the_learned_potentials": {"cell_angstrom": [10.5, 10.5, 29.0], "elements": "O O O Si O Si Si Si O O O O O O Si O Si Si O O O O O O Si O Si O O Si Si Si O Si O O O Si Si O O O O O O O O Si O O O Si O Si O O O O O O Si O Si O Si O Si O Si O Si O O O O O O O Hf O O O O O O Hf Hf Hf O Hf O Hf O O Hf O O O O O O O O O O Hf O O Hf O O O O Hf O Hf Hf O O O O Hf O Hf O O Hf O O O Hf Hf O O Hf Hf Hf Hf O Hf Hf O O Hf O O Y O Ge Ge Ge O O O Ge Y Y O O O O O O O Y O", "tags": "1010001111111110011110001100010101011111001110111010111000000010011100001121121121221222111112221212112112221122111122222121122111112122222122211111111111111111111111", "positions_angstrom": [[4.444, 8.42, 10.956], [4.009, 0.845, 5.721], [8.581, 9.049, 12.861], [4.506, 9.771, 5.836], [3.148, 3.468, 6.189], [2.521, 4.906, 6.785], [2.99, 4.977, 9.743], [8.827, 2.993, 9.16], [8.955, 9.762, 16.75], [9.263, 6.056, 10.758], [3.956, 7.696, 16.551], [8.811, 9.234, 10.106], [1.542, 5.542, 10.335], [9.043, 2.377, 19.201], [6.668, 3.279, 10.956], [4.399, 2.02, 8.081], [7.486, 9.611, 6.028], [4.097, 2.155, 9.734], [5.011, 3.055, 14.678], [3.881, 0.704, 10.424], [7.544, 2.64, 12.171], [7.993, 0.663, 5.886], [10.472, 0.589, 6.271], [8.596, 8.468, 5.613], [4.958, 10.042, 11.059], [6.646, 7.206, 11.206], [9.773, 7.464, 6.169], [3.448, 8.718, 5.125], [9.188, 4.302, 8.299], [0.944, 7.694, 13.84], [3.411, 1.947, 6.784], [7.834, 6.07, 11.557], [0.634, 7.739, 5.28], [9.14, 2.349, 12.04], [2.069, 1.305, 7.442], [9.223, 0.724, 11.967], [4.43, 8.008, 14.046], [3.454, 9.383, 13.755], [0.36, 6.528, 10.932], [6.889, 4.843, 11.17], [2.666, 6.396, 6.077], [0.243, 10.16, 8.666], [4.356, 10.159, 12.665], [2.959, 3.351, 9.933], [10.454, 8.765, 14.514], [9.349, 5.873, 6.096], [5.841, 9.988, 9.615], [8.278, 9.912, 11.518], [0.535, 7.918, 10.137], [8.902, 1.745, 8.165], [5.178, 2.794, 10.801], [9.834, 4.478, 6.81], [4.231, 5.826, 10.448], [4.41, 6.903, 15.265], [9.644, 2.919, 10.582], [1.863, 9.152, 6.965], [10.144, 7.732, 7.746], [6.03, 9.548, 5.255], [9.42, 3.087, 6.005], [0.948, 4.583, 6.959], [9.185, 1.55, 6.564], [3.348, 5.159, 8.142], [5.191, 7.14, 10.32], [7.209, 9.273, 7.59], [2.166, 7.961, 5.851], [7.271, 2.958, 9.509], [10.096, 8.75, 9.12], [0.422, 6.771, 12.536], [1.078, 0.036, 7.327], [4.611, 9.432, 7.434], [5.838, 8.989, 8.388], [5.655, 7.423, 8.777], [2.995, 4.15, 20.096], [7.17, 9.356, 15.138], [1.734, 4.156, 23.822], [0.152, 1.021, 15.26], [7.921, 1.416, 14.902], [4.172, 0.647, 23.872], [9.794, 0.661, 18.169], [5.903, 4.118, 20.134], [1.769, 2.409, 21.866], [0.511, 4.123, 20.107], [1.732, 0.656, 23.819], [6.985, 7.65, 23.823], [0.915, 0.638, 20.217], [5.61, 4.15, 22.349], [0.362, 4.152, 22.347], [8.278, 5.899, 23.447], [0.578, 5.819, 18.149], [7.071, 2.341, 19.436], [6.096, 6.11, 17.93], [1.945, 5.91, 19.705], [6.313, 9.041, 17.952], [4.175, 4.149, 23.873], [5.61, 0.648, 22.35], [9.423, 0.652, 23.875], [8.282, 7.508, 19.46], [1.771, 9.4, 21.865], [0.736, 9.587, 18.061], [9.426, 4.151, 23.873], [0.935, 6.505, 14.931], [0.577, 7.68, 20.119], [9.742, 2.404, 22.057], [3.062, 7.628, 19.962], [8.652, 6.668, 16.385], [8.276, 9.399, 23.448], [9.746, 9.404, 22.059], [4.493, 2.399, 22.06], [7.183, 9.308, 19.803], [3.374, 3.296, 16.81], [7.02, 5.901, 21.864], [9.744, 5.901, 22.054], [2.046, 3.156, 14.364], [4.316, 3.917, 18.559], [5.798, 7.636, 20.178], [10.095, 4.024, 18.21], [8.275, 2.401, 23.45], [4.495, 9.398, 22.057], [7.021, 9.395, 21.866], [6.985, 4.153, 23.82], [1.734, 7.65, 23.816], [6.559, 2.486, 15.812], [1.771, 5.898, 21.861], [9.11, 10.194, 14.684], [2.166, 8.548, 13.213], [4.495, 5.898, 22.057], [0.359, 0.654, 22.35], [6.218, 0.645, 20.137], [8.946, 10.039, 19.512], [6.043, 3.064, 17.813], [1.841, 9.295, 19.725], [1.845, 2.436, 19.797], [9.426, 7.649, 23.869], [7.679, 1.107, 17.659], [0.362, 7.65, 22.345], [5.613, 7.648, 22.35], [3.026, 5.898, 23.445], [3.025, 2.4, 23.448], [4.175, 7.648, 23.873], [7.118, 5.932, 19.747], [3.026, 9.397, 23.447], [7.018, 2.399, 21.867], [6.982, 0.649, 23.82], [4.454, 7.756, 18.47], [3.554, 1.972, 18.935], [3.655, 5.529, 14.908], [3.457, 0.679, 16.935], [10.246, 3.816, 16.003], [6.975, 10.161, 16.727], [7.085, 5.892, 16.481], [3.501, 3.796, 15.142], [9.967, 3.068, 13.284], [3.134, 10.234, 15.054], [8.335, 4.778, 18.744], [0.412, 2.658, 14.826], [9.57, 5.52, 14.656], [9.884, 7.79, 17.994], [7.494, 4.351, 15.783], [3.491, 9.61, 18.518], [5.538, 0.702, 16.359], [0.774, 2.258, 18.044], [6.047, 6.644, 15.241], [6.644, 10.084, 11.794], [3.572, 5.816, 18.38], [6.622, 8.191, 13.419], [8.036, 6.269, 13.147]]}, "structure_after_r2SCAN": {"cell_angstrom": [10.5, 10.5, 29.0], "elements": "O O O Si O Si Si Si O O O O O O Si O Si Si O O O O O O Si O Si O O Si Si Si O Si O O O Si Si O O O O O O O O Si O O O Si O Si O O O O O O Si O Si O Si O Si O Si O Si O O O O O O O Hf O O O O O O Hf Hf Hf O Hf O Hf O O Hf O O O O O O O O O O Hf O O Hf O O O O Hf O Hf Hf O O O O Hf O Hf O O Hf O O O Hf Hf O O Hf Hf Hf Hf O Hf Hf O O Hf O O Y O Ge Ge Ge O O O Ge Y Y O O O O O O O Y O", "tags": "1010001111111110011110001100010101011111001110111010111000000010011100001121121121221222111112221212112112221122111122222121122111112122222122211111111111111111111111", "positions_angstrom": [[4.469, 8.343, 10.895], [4.009, 0.845, 5.721], [8.674, 8.876, 12.701], [4.506, 9.771, 5.836], [3.148, 3.468, 6.189], [2.521, 4.906, 6.785], [3.017, 4.902, 9.719], [8.816, 2.994, 9.132], [9.641, 9.226, 16.455], [9.246, 5.886, 10.591], [4.073, 7.18, 16.29], [8.759, 9.118, 9.986], [1.526, 5.431, 10.186], [9.454, 1.841, 18.544], [6.676, 3.13, 10.977], [4.399, 2.02, 8.081], [7.486, 9.611, 6.028], [4.098, 2.048, 9.732], [5.278, 2.737, 13.948], [3.828, 0.587, 10.375], [7.646, 2.468, 12.106], [7.993, 0.663, 5.886], [10.472, 0.589, 6.271], [8.596, 8.468, 5.613], [4.964, 9.962, 11.028], [6.682, 7.051, 11.109], [9.773, 7.464, 6.169], [3.448, 8.718, 5.125], [9.188, 4.302, 8.299], [1.104, 7.39, 13.616], [3.411, 1.947, 6.784], [7.843, 5.897, 11.436], [0.634, 7.739, 5.28], [9.228, 2.162, 11.895], [2.069, 1.305, 7.442], [9.292, 0.56, 11.742], [4.658, 7.748, 13.853], [3.553, 9.001, 13.547], [0.333, 6.365, 10.795], [6.813, 4.686, 11.278], [2.666, 6.396, 6.077], [0.243, 10.16, 8.666], [4.339, 10.04, 12.596], [3.016, 3.29, 9.95], [10.76, 8.664, 13.978], [9.349, 5.873, 6.096], [5.854, 10.003, 9.6], [8.287, 9.773, 11.422], [0.496, 7.839, 10.15], [8.902, 1.745, 8.165], [5.22, 2.566, 10.816], [9.834, 4.478, 6.81], [4.242, 5.749, 10.436], [4.562, 6.513, 14.952], [9.694, 2.864, 10.498], [1.863, 9.152, 6.965], [10.144, 7.732, 7.746], [6.03, 9.548, 5.255], [9.42, 3.087, 6.005], [0.948, 4.583, 6.959], [9.185, 1.55, 6.564], [3.348, 5.159, 8.142], [5.202, 7.057, 10.288], [7.209, 9.273, 7.59], [2.166, 7.961, 5.851], [7.268, 2.983, 9.495], [10.107, 8.723, 9.105], [0.469, 6.362, 12.435], [1.078, 0.036, 7.327], [4.611, 9.432, 7.434], [5.838, 8.989, 8.388], [5.655, 7.423, 8.777], [3.559, 3.579, 19.72], [7.458, 9.01, 15.049], [2.312, 3.549, 23.413], [0.386, 0.728, 14.995], [8.112, 1.076, 14.761], [4.75, 0.04, 23.463], [10.316, 0.006, 17.882], [6.499, 3.525, 19.71], [2.347, 1.802, 21.456], [1.051, 3.501, 19.7], [2.31, 0.049, 23.409], [7.563, 7.043, 23.414], [1.496, 0.072, 19.8], [6.188, 3.543, 21.94], [0.94, 3.545, 21.937], [8.856, 5.292, 23.037], [1.173, 5.217, 17.728], [7.535, 1.704, 19.066], [6.533, 5.495, 17.593], [2.461, 5.324, 19.318], [6.518, 8.412, 17.57], [4.753, 3.542, 23.464], [6.188, 0.041, 21.94], [10.001, 0.044, 23.465], [8.792, 7.099, 18.795], [2.349, 8.793, 21.455], [1.281, 9.009, 17.698], [10.004, 3.544, 23.463], [0.954, 6.389, 14.89], [1.105, 7.04, 19.744], [10.319, 1.796, 21.647], [3.584, 7.036, 19.648], [8.887, 6.257, 15.902], [8.854, 8.791, 23.039], [10.324, 8.797, 21.65], [5.071, 1.791, 21.65], [7.716, 8.846, 19.291], [4.117, 2.944, 16.309], [7.598, 5.294, 21.454], [10.322, 5.294, 21.644], [2.32, 2.78, 14.055], [4.905, 3.405, 18.194], [6.365, 7.076, 19.783], [10.614, 3.47, 17.803], [8.853, 1.794, 23.04], [5.073, 8.79, 21.647], [7.599, 8.788, 21.456], [7.563, 3.546, 23.41], [2.312, 7.042, 23.407], [6.635, 2.149, 15.322], [2.349, 5.29, 21.451], [9.35, 9.872, 14.581], [2.441, 7.973, 12.921], [5.073, 5.291, 21.647], [0.937, 0.047, 21.94], [6.602, 0.066, 19.823], [9.477, 9.709, 19.425], [6.616, 2.436, 17.4], [2.331, 8.67, 19.384], [2.41, 1.888, 19.406], [10.004, 7.042, 23.46], [7.904, 0.089, 17.624], [0.94, 7.043, 21.935], [6.191, 7.041, 21.94], [3.604, 5.291, 23.036], [3.603, 1.793, 23.038], [4.753, 7.041, 23.464], [7.729, 5.487, 19.313], [3.604, 8.79, 23.038], [7.596, 1.792, 21.457], [7.56, 0.042, 23.41], [4.887, 7.191, 18.133], [4.095, 1.483, 18.47], [3.802, 5.192, 14.428], [3.447, 0.153, 16.718], [10.591, 3.492, 15.685], [6.862, 9.76, 16.499], [7.355, 5.46, 16.043], [3.847, 3.438, 14.648], [10.143, 2.832, 13.095], [3.092, 9.718, 14.879], [8.971, 4.403, 18.284], [0.701, 2.323, 14.52], [9.786, 5.103, 14.229], [10.5, 7.161, 17.261], [7.688, 3.944, 15.26], [3.937, 9.088, 18.219], [5.593, 0.344, 15.992], [1.393, 1.636, 17.598], [6.196, 6.262, 14.961], [6.67, 9.932, 11.771], [4.077, 5.248, 18.024], [6.824, 7.924, 13.328], [8.182, 6.1, 12.991]]}, "run_times": ["melt and quench of 2 cells with the learned potential PET-MAD, 64 runs (166 atoms): 2,985 to 5,822 s each on 4 vCPUs (AMD EPYC, Intel Xeon).", "r²SCAN relaxation, 128 runs (166 atoms): 103 to 894 s each on 16 vCPUs (AMD EPYC, Intel Xeon).", "HSE06 single point, 4 runs (166 atoms): 470 to 863 s each on 16 vCPUs (AMD EPYC, Intel Xeon)."]}